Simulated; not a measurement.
{"step": "SiClF2* → SiClF* + F*", "face": "NiSi(010)", "about": "Part of a network of reactions for the thermal atomic layer deposition of NiSi on itself. The slab was cut from the crystal at rev-vdW-DF2's lattice (a = 5.156, b = 3.364, c = 5.600 Å), and is 6.7 Å thick, with its lowest 40% of atoms held and Ni and Si outermost. In rev-vdW-DF2 its surface energy is 16% above that of the lowest face that was tried, (111), at chemical potentials midway between those of the film's equilibria with its two neighbouring solids. In rev-vdW-DF2's tests of this slab with Cl, CO and an adatom, a finer k-mesh than the energies' moved an energy of adsorption by up to 0.01 eV (0.9%), a wider cell (where the site was the same) by 0.05 eV (3.9%), and more held layers by 0.03 eV (2.3%), where the percentages are of those energies' mean size. Large adsorbates in the wide cell also shift the top atoms sideways, by up to 0.5 Å, which those tests don't cover. ", "method": "Plane-wave PAW DFT in our DFT code. rev-vdW-DF2 made the structures and vibrations, from starts that learned potentials proposed, and r²SCAN+rVV10, optB88-vdW and RPBE are single points on those structures. optB88-vdW is close kin to rev-vdW-DF2, so their agreement shows little, and RPBE has no dispersion, so it binds large fragments too weakly. A star marks what is adsorbed. Each fragment is alone in its cell on a clean face, where a film that grows is crowded and rough. Energies are electronic, with no zero-point energy unless they say so. The slab is Ni40Si40, with its lowest 32 atoms held, in a cell of 1.16 nm² by 22.5 Å, with a dipole correction. Its k-mesh is 2×2 shifted for structures and 3×3 shifted for energies, which are extrapolated from a Gaussian smearing of 0.2 eV. Each energy had a search for lower electronic states. rev-vdW-DF2's also tested for a magnet, and the other methods have spin only where it found one. Wavenumbers are with the slab held still, so by the reduced mass the stretch of a bond to one of its atoms is too low, by up to about half where that atom is much the lighter. Reactants and products are each at their lowest found, and apart, from runs that aren't among those timed here. Atoms count as bonded within 1.22 times the sum of their covalent radii plus 0.1 Å, and hollows of different stacking aren't told apart.", "search": "The learned potential PET-MAD began 18 scans and 40 guesses with the bonds half made, and refined the lowest, which it also tried at 24 other places. Another learned potential climbed from 32 copies of the lowest tops. DFT tried 4 of the lowest paths, and a lower one may exist. Moves between sites and conformers are taken to be faster than the step. One calculator jumped between all these structures, which is the likely cause of any warning on its trajectory's energy.", "known_errors": ["Against 15 barriers of small molecules on Ru, Rh, Ir and NiAl, derived from measurements (three are those of functionals that match molecular beams, one of them RPBE), the mean absolute error was 0.41 eV (46% of the mean size) in rev-vdW-DF2, 0.50 (55%) in r²SCAN+rVV10, 0.35 (39%) in optB88-vdW and 0.16 (18%) in RPBE. On average rev-vdW-DF2 put the 7 from the gas 0.56 eV (77%) too low, the 5 splittings on the surface 0.29 eV (31%) too low and the 3 recombinations 0.28 eV (22%) too high. In rev-vdW-DF2, 29 differences between them of over 0.2 eV (0.87 on average) were 58% off, and 86% had the right sign. So rev-vdW-DF2 missed our pass mark (0.2 eV and 25%, with differences under 50% off and 85% right in sign). RPBE met it. Trends between faces are barely tested. No measured case had a halogen, a precursor or a large ligand, or was on Mo or a silicide.", "A random 162 steps were searched again on PET-MAD alone, about three times as hard and from another seed. In rev-vdW-DF2 its top was over 0.1 eV lower (about 14% of a typical barrier) in 24, and that much higher in 11. Only 10 of the lower ones were converged saddles that lead to the products, and those were at most 0.5 eV lower.", "As a test of the program alone, VASP made r²SCAN+rVV10 single points on the same structures for 1099 steps of smaller fragments without spin. Its barriers differed from our DFT code's by a mean 0.004 eV (0.6% of their mean size), and by at most 0.03."], "outcome": "The top is a saddle that was converged on DFT's forces, with a negative curvature along its mode. DFT relaxations from its two sides gave the structures before and after it. Those could stop at 0.05 eV/Å, so either may be a shelf and no true minimum.", "top_above_the_reactants_eV": {"rev-vdW-DF2": 0.39, "r²SCAN+rVV10": 0.47, "optB88-vdW": 0.43, "RPBE": 0.43, "range": "0.08 eV, 19% of their mean size (0.08 eV without RPBE)"}, "reaction_energy_eV": {"rev-vdW-DF2": -0.53, "r²SCAN+rVV10": -0.67, "optB88-vdW": -0.47, "RPBE": -0.45, "range": "0.22 eV, 42% of their mean size (0.20 eV without RPBE)", "signs": "agree"}, "rates": {"about": "By transition-state theory, at kT/h over the highest in free energy of the top and the two sides, with no tunnelling, diffusion or count of equivalent paths. Where two fragments meet, a constant is per site, and is to be multiplied by both coverages. The adsorbate's atoms vibrate harmonically on a rigid slab, with imaginary modes and those under 50 cm⁻¹ raised to that, which understates the entropy of what is loosely bound.", "°C": [200, 300, 400], "forward": {"rev-vdW-DF2_zero_point_change_to_the_top_eV": -0.03, "rev-vdW-DF2_prefactor_over_the_top_at_300_°C_per_s": "3.9e+12", "log10_rate_constant_per_s": {"rev-vdW-DF2": [8.7, 9.4, 9.9], "r²SCAN+rVV10": [7.9, 8.8, 9.4], "optB88-vdW": [8.3, 9.1, 9.7], "RPBE": [8.3, 9.1, 9.7], "range": [0.8, 0.6, 0.5], "range_without_RPBE": [0.8, 0.6, 0.5]}}, "backward": {"rev-vdW-DF2_zero_point_change_to_the_top_eV": -0.02, "rev-vdW-DF2_prefactor_over_the_top_at_300_°C_per_s": "1.0e+13", "log10_rate_constant_per_s": {"rev-vdW-DF2": [3.4, 5.1, 6.3], "r²SCAN+rVV10": [1.0, 3.2, 4.6], "optB88-vdW": [3.6, 5.3, 6.4], "RPBE": [3.8, 5.4, 6.6], "range": [2.8, 2.2, 2.0], "range_without_RPBE": [2.6, 2.1, 1.8]}}}, "in_rev-vdW-DF2": {"apart": {"SiClF2*": "Si to 1 Si; Cl to 1 Ni", "F*": "F to 1 Si", "SiClF*": "Si to 2 Si; Cl to 1 Ni"}, "along_the_path": {"before": {"eV_against_the_top_on_the_structures_mesh": -0.01, "parting_Si2–F3_Å": 1.92, "bonded": "Si to 1 Ni and 1 Si; F to 1 Si"}, "top": {"eV_against_the_top_on_the_structures_mesh": 0.0, "parting_Si2–F3_Å": 2.15, "bonded": "Si to 1 Ni and 1 Si; F to 1 Si"}, "after": {"eV_against_the_top_on_the_structures_mesh": -0.43, "parting_Si2–F3_Å": 3.61, "bonded": "Si to 2 Ni; F to 1 Si"}}, "at_the_top": {"bonds_to_the_slab_Å": {"Si2–Ni(s)": [2.17], "Si2–Si(s)": [2.75], "F3–Si(s)": [1.74]}, "own_bonds_Å": {"F1–Si2": 1.6, "Si2–F3": 2.15, "Si2–Cl4": 2.08}, "bader_charge_e": -0.57, "bader_charges_e": {"F1": -0.85, "Si2": 1.89, "F3": -0.89, "Cl4": -0.72}, "work_function_eV": {"clean": 5.01, "with_it": 5.2}, "d_band_centre_of_the_bonded_atoms_when_clean_eV": -1.77, "largest_move_of_a_slab_atom_Å": 0.2, "wavenumbers_cm-1": "77i 34 59 92 111 164 188 228 290 479 520 855", "structure_Å": "F1 0.00 0.00 3.32; Si2 -0.70 0.77 2.11; F3 -2.03 -0.86 1.64; Cl4 -2.18 1.90 3.04; Si(s) -1.43 -0.83 0.00; Ni(s) 0.05 0.89 0.07"}}, "run_times": ["a search for a fragment's poses with the learned potential PET-MAD (84 atoms): 415 s on 16 vCPUs (Intel Xeon).", "a search for a step's saddles with the learned potential PET-MAD (84 atoms): 547 s on 16 vCPUs (AMD EPYC).", "rev-vdW-DF2 search for a saddle and its ends in our DFT code, with the learned potential PET-MAD choosing the steps, 2 runs (84 atoms): 353 to 1,019 s each on 16 vCPUs (AMD EPYC).", "rev-vdW-DF2 relaxation of a slab in our DFT code (80 atoms): 40 s on 16 vCPUs (Intel Xeon).", "rev-vdW-DF2 single point on a slab in our DFT code, with a search for lower electronic states, 3 runs (80 to 84 atoms): 25 to 724 s each on 16 vCPUs (AMD EPYC, Intel Xeon).", "r²SCAN+rVV10 single point on a slab in our DFT code, with a search for lower electronic states, 2 runs (80 to 84 atoms): 95 to 243 s each on 16 vCPUs (AMD EPYC, Intel Xeon).", "optB88-vdW single point on a slab in our DFT code, with a search for lower electronic states, 2 runs (80 to 84 atoms): 48 to 53 s each on 16 vCPUs (AMD EPYC, Intel Xeon).", "RPBE single point on a slab in our DFT code, with a search for lower electronic states, 2 runs (80 to 84 atoms): 28 to 41 s each on 16 vCPUs (AMD EPYC, Intel Xeon).", "searches for saddles and their ends with a learned potential, and not DFT (84 atoms): 22 s on one shared H100.", "rev-vdW-DF2 force constants of an adsorbate by finite differences in our DFT code (84 atoms): 370 s on 16 vCPUs (Intel Xeon)."]}